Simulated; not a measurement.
{"formula": "Sr4Nb2O9", "space_group": "Immm", "property": "effective masses", "method": {"name": "r²SCAN without spin–orbit coupling or phonons, as the bare bands' conductivity masses, averaged over each edge's carriers at 300 K", "program": "The DFT code and BoltzTraP2 26.3.1", "known_error": "We have no test on bands as narrow as its holes', whose masses depend strongly on the functional, and whose real carriers often hop as small polarons, while in our tests the electrons' masses of 12 semiconductors were 8% off HSE06's."}, "notes": ["A carrier's mass is the harmonic mean over directions.", "The distance to the next band is the least at one k-point, among the states within 0.1 eV of the edge.", "Values are capped at 50 mₑ. A heavier mass is only rough, and the interpolation's noise can make it far too light.", "The remaining notes are on the crystal's structure and ground state.", "In a wide-gap oxide of Ti, V, Nb, Ta, Mo or W, the gap in r²SCAN is typically 0 to 15% below the measured edge of absorption, by our tests."], "caution": "The crystal's structure or ground state is in some doubt; see the notes after the results.", "structure": {"cell": {"a": 5.892, "b": 8.229, "c": 18.664}, "sites": [["Sr", "4g", 0, 0.2354, 0], ["Sr", "4i", 0, 0, 0.172], ["Sr", "8l", 0, 0.2301, 0.3578], ["Nb", "2b", 0, 0.5, 0.5], ["Nb", "2c", 0.5, 0.5, 0], ["Nb", "4j", 0.5, 0, 0.3375], ["O", "4h", 0, 0.2475, 0.5], ["O", "8l", 0, 0.2758, 0.136], ["O", "8m", 0.2304, 0, 0.4246], ["O", "8m", 0.2509, 0, 0.2746], ["O", "8m", 0.2717, 0, 0.0753]], "relaxed_in": "r²SCAN", "starting_structure": "a calculated one from the Materials Project"}, "values": {"electron_mass_mₑ": 1.1, "electron_masses_by_direction_mₑ": {"along b": 0.6, "along c": 1.9, "along a": 2.0}, "electron_density_of_states_mass_mₑ": 1.2, "effective_density_of_conduction_states_at_300_K_per_cm3": 3.4e+19, "conduction_bottom_at": "Γ", "distance_to_the_next_conduction_band_eV": 0.04, "hole_mass_mₑ": 3.3, "hole_masses_by_direction_mₑ": {"along a": 1.1, "along b": "over 50", "along c": "over 50"}, "hole_density_of_states_mass_mₑ": 8.0, "effective_density_of_valence_states_at_300_K_per_cm3": 5.7e+20, "valence_top_at": "Γ", "distance_to_the_next_valence_band_eV": 0.09}, "ground_state": {"method": "r²SCAN", "program": "dft", "energy_above_hull_meV_per_atom": 67, "magnetic_order": "none"}, "notes_on_the_results": {"notes": ["Holes, whose edge lies at Γ: 1.12 mₑ along a, 750 along b and 820 along c, with a harmonic mean of 3.34. Their density-of-states mass, with all bands and valleys, is 8.04 mₑ. At the edge's own wavevector, the next band lies 0.14 eV lower. Among the states within 0.1 eV of the edge, that vertical distance falls to about 0.09 eV.", "The remaining notes are on the crystal's structure and ground state.", "The crystal lies 67 meV per atom above another structure of this formula, one from the Materials Project in space group P6_3/m."]}, "run_times": {"this_property": ["r²SCAN single point with band energies, 5 runs (30 atoms, 24 k-points): from 28 s (bands at 30 k-points) to 68 s (bands at 153 k-points) on 16 vCPUs, summing to 3.8 min.", "r²SCAN single point with band energies (30 atoms, 24 k-points, bands at 1 k-point): 26 s on 4 vCPUs (Intel Xeon).", "BoltzTraP2, band interpolation and Boltzmann transport (30 atoms, 9 bands, 311 irreducible k-points): 7 s on 4 vCPUs (AMD EPYC).", "Together these used 62 vCPU-minutes."]}}